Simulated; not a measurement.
{"formula": "MnTi2Te6", "space_group": "P-3m1", "property": "magnetic ground state among collinear orders", "method": {"name": "r²SCAN+rVV10", "program": "dft", "known_error": "On metals of V to Ni other than oxides and halides in our tests, it told rightly whether a magnet has a net moment or is an antiferromagnet in 82 of 96, made strong magnets' net moments 14% too large on average, and gave moments to 13 of 22 that have no magnetic order. Its competing phases and elements may have used any of our builds. Put on one zero, their energies agreed within 0.13 meV per atom in nine of ten, but about one magnetic run in fifty ended in another state."}, "notes": ["The moments are spins alone, and a site's is that within a sphere whose radius is about 0.4 of its atom's shortest bond.", "A label such as Te1 counts that element's sites, in the structure's order.", "The values with spin–orbit coupling rest on a further run, with no atom moved and the spins started along c. All the others leave it out.", "The polarisation is averaged over about 0.1 eV.", "Moments that are too large can reverse the polarisation's sign, as they do in iron.", "In our tests, without rVV10, r²SCAN made most magnetic metals' net moments too large, a few by over half. A weak moment can be several times too large, and even a large one may not be real."], "caution": "Some of these results are doubtful; see the notes after them.", "structure": {"cell": {"a": 3.807, "c": 19.52}, "sites": [["Mn", "1a", 0, 0, 0], ["Ti", "2c", 0, 0, 0.3319], ["Te", "2d", "1/3", "2/3", 0.0795], ["Te", "2d", "1/3", "2/3", 0.4182], ["Te", "2d", "1/3", "2/3", 0.7544]], "relaxed_in": "r²SCAN+rVV10", "starting_structure": "a calculated one, made by putting other elements into a structure from the Materials Project or the Crystallography Open Database and relaxing it with the learned potential PET-OMat"}, "values": {"magnetic_order": "ferromagnetic", "kind_of_order_is_decided_in_this_method": false, "net_moment_μB_per_formula_unit": 3.13, "magnetisation_T": 0.15, "site_moments_μB": {"Mn": 3.53, "Ti": 0.05, "Te1": -0.18}, "spin_polarisation_at_fermi_level_percent": 39, "with_spin_orbit": {"sizes_of_spin_moments_μB": {"Mn": 3.55, "Te": {"from": 0.01, "to": 0.16}}, "net_spin_moment_μB_per_formula_unit": 3.26}, "without_it_on_the_same_k_points": {"sizes_of_spin_moments_μB": {"Mn": 3.52, "Te": {"from": 0.01, "to": 0.17}}, "net_spin_moment_μB_per_formula_unit": 3.13}, "list_of_orders": [{"order": "spins opposed in none of the Mn–Mn pairs at 3.82 Å and all at 19.41 Å", "energy_meV_per_magnetic_atom": -0.4}, {"order": "spins opposed in none of the Mn–Mn pairs at 3.82 Å and half at 19.41 Å", "energy_meV_per_magnetic_atom": -0.1}, {"order": "parallel spins", "energy_meV_per_magnetic_atom": 0}, {"order": "spins opposed in 1/3 of the Mn–Mn pairs at 3.82 Å and none at 19.41 Å", "energy_meV_per_magnetic_atom": 29}]}, "ground_state": {"method": "r²SCAN+rVV10", "program": "dft", "energy_above_hull_meV_per_atom": 10}, "notes_on_the_results": {"notes": ["By their coarse meshes of k-points, the list's energies can be several meV off.", "The crystal's relaxation moved far from the starting structure.", "The crystal's relaxation began in space group P3m1 with 9 atoms in the primitive cell, and ended within 0.03 Å of the higher symmetry of space group P-3m1.", "The magnetic order is undecided, since the lowest states are too close to rank with confidence. One of them has opposed spins and no net moment, and the values are for another.", "This is the lowest state found from 14 collinear starts. The list's distances and energies, per Mn, are from rougher runs with fewer k-points, on the structure relaxed from parallel spins. With the two compared states relaxed and with the full k-points, the best other state lies within 0.1 meV per Mn of it. The list leaves out further states, from +45 up."]}}